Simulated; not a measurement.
{"formula": "La2Pt4AuSb3", "space_group": "P-4m2", "property": "Mössbauer parameters", "of": {"nucleus": "121Sb"}, "method": {"name": "r²SCAN", "program": "dft", "known_error": "In our tests its isomer shifts missed 16 measured ones by 0.5 mm/s on average, and its quadrupole couplings missed 83 measured ones of various elements, three of them Sb's, by 10% in the median."}, "notes": ["The parameters are for atoms at rest. Velocities are for the γ ray of 37.13 keV. The coupling is eQVzz, for the ground level's tabulated quadrupole moment Q of −543 mb (Stone, IAEA, INDC(NDS)-0833, 2021). A site's number counts its element's sites in the structure's order.", "The isomer shift is against InSb, from the density at the nucleus by a straight line that is fitted to the measured shifts of 16 sites. In our tests that line put InSb itself at +0.47 mm/s, and not at zero. How well it ranks similar crystals hasn't been tested.", "Spin–orbit coupling is left out, which can move the gradients at and beside Pt, Au and Sb. In our tests it moved some heavy elements' by next to nothing, and Bi's in Bi₂Se₃ by over half.", "Where the asymmetry is near 1, the signs and Vzz's axis say little."], "caution": "Some of these results are doubtful; see the notes after them.", "structure": {"cell": {"a": 4.64, "c": 10.428}, "sites": [["La", "2g", 0, 0.5, 0.247], ["Pt", "1a", 0, 0, 0], ["Pt", "1b", 0.5, 0.5, 0], ["Pt", "2g", 0, 0.5, 0.6269], ["Au", "1c", 0.5, 0.5, 0.5], ["Sb", "1d", 0, 0, 0.5], ["Sb", "2g", 0, 0.5, 0.8723]], "relaxed_in": "r²SCAN", "starting_structure": "a calculated one from the Alexandria database"}, "values": {"sites": {"Sb1": {"isomer_shift_mm_per_s": 1.12, "quadrupole_coupling_mm_per_s": 2.64, "Vzz_1e21_V_per_m2": -6.01, "asymmetry": 0, "Vzz_axis": "along c"}, "Sb2": {"isomer_shift_mm_per_s": 2.25, "quadrupole_coupling_mm_per_s": 0.78, "Vzz_1e21_V_per_m2": 1.78, "asymmetry": 0.99}}, "mean_isomer_shift_mm_per_s": 1.88}, "ground_state": {"method": "r²SCAN", "program": "dft", "energy_above_hull_meV_per_atom": 29, "magnetic_order": "none"}, "notes_on_the_results": {"notes": ["At Sb2 the asymmetry is so near 1 that the quadrupole coupling and Vzz have no sign.", "By Löwdin's projections, Sb1's valence shell holds 1.60 s and 3.57 p electrons, of which the p orbital along the axis of Vzz holds 1.20 electrons, and the two across it 1.19 each on average; Sb2's valence shell holds 1.55 s and 3.51 p electrons, of which the p orbital along the axis of Vzz holds 1.20 electrons, and the two across it 1.16 each on average. These counts move charge from anions to cations, so they compare only between sites with like neighbours, and to about 0.03 electron. In our tests an imbalance of under 0.2 electron followed the gradient poorly. In a few test crystals an s electron was worth about −19 mm/s of shift, and a p electron +1."]}, "run_times": {"this_property": ["r²SCAN single point with electric field gradients (10 atoms, 1,800 k-points): 39 s on 16 vCPUs (AMD EPYC).", "r²SCAN single point with electric field gradients (10 atoms, 784 k-points): 72 s on 4 vCPUs (AMD EPYC).", "r²SCAN single point (10 atoms, 384 k-points): 46 s on 4 vCPUs (AMD EPYC).", "Together these used 18 vCPU-minutes."]}}